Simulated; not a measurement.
{"formula": "Mg10Zn3In3", "space_group": "P-62m", "property": "orbital make-up of the electronic states", "method": {"name": "r²SCAN, with Löwdin's projections of the states", "program": "our DFT code", "known_error": "In our tests on 61 crystals, our DFT code and VASP agreed within 0.05 eV on a centre and 1 point on a share nine times in ten, but another choice of orbitals often changes a share by 10 to 60% of itself, and typically moves a centre by 0.1 eV, or by 0.3 for an early metal's d and 0.7 for a metal's p."}, "notes": ["Our DFT code projects the states on free atoms' orbitals, made orthogonal by Löwdin's method, and our own script averages over energy, so counts and shares are approximate.", "A shell's centre is the mean energy of the middle 80% of its filled states, over all its element's atoms, and its marks are the means around their 10% and 90% points. Its count includes its share of the bonds, so a formally empty shell has one too.", "In our tests against measurement (in arXiv:1505.05245 and arXiv:2007.11150), r²SCAN put the d states of Zn and Cd 1.6 to 3.2 eV too high.", "Energies are from the Fermi level, and states are counted down to −17 eV. A shell may have gaps between its marks, so its centre is a mean and needn't be a level. Weight in a distant band can pull a mark far out, and the centre too.", "Densities of states are of both spins, and are converged to about 5%, except beside narrow peaks and in dips. Those at the Fermi level are averaged over about 0.1 eV, so beside a steep edge they take in its tail.", "These states are calculated without spin–orbit coupling, which would split In 5p."], "caution": "Some of these results are doubtful; see the notes after them.", "structure": {"cell": {"a": 8.295, "c": 5.726}, "sites": [["Mg", "3f", 0.2418, 0, 0], ["Mg", "3g", 0.7563, 0, 0.5], ["Mg", "4h", "1/3", "2/3", 0.243], ["Zn", "3f", 0.6003, 0, 0], ["In", "3g", 0.3973, 0, 0.5]], "relaxed_in": "r²SCAN", "starting_structure": "a guess, made by putting other elements into a known structure and scaling its cell"}, "values": {"filled_shells": {"Zn 3d": {"electrons_per_atom": 10.0, "centre_eV": -7.53, "lower_mark_eV": -7.6, "upper_mark_eV": -7.5}, "In 5s": {"electrons_per_atom": 1.7, "centre_eV": -5.93, "lower_mark_eV": -8.1, "upper_mark_eV": -2.1}, "In 5p": {"electrons_per_atom": 3.8, "centre_eV": -2.64, "lower_mark_eV": -5.6, "upper_mark_eV": -0.6}}, "states_at_the_fermi_level_per_eV_per_atom": 0.33, "mean_states_per_eV_per_atom_in_ranges_from_the_fermi_level": {"−1.5 to 0 eV": 0.34, "−0.3 to 0 eV": 0.39, "0 to 0.3 eV": 0.32, "0 to 1.5 eV": 0.38}, "shares_at_the_fermi_level_percent": {"In 5p": 30, "In 5s": 3, "the rest": 67}, "states_at_the_fermi_level_per_eV_per_atom_of_its_element": {"Zn 3d": 0.005, "In 5s": 0.059, "In 5p": 0.52}}, "ground_state": {"method": "r²SCAN", "program": "our DFT code", "energy_above_hull_meV_per_atom": 72, "magnetic_order": "none"}, "notes_on_the_results": {"notes": ["Within 1.5 eV of the Fermi level the density of states, per eV and atom and averaged over about 0.1 eV, is highest (0.43) at +0.55 eV. Within 1.5 eV of the Fermi level it is lowest (0.27) at −0.45 eV.", "The rest of the states lies in shells that aren't named, such as most elements' outer s, or in no orbital, as between the atoms. At the Fermi level it is so large that the named shells are a poor description. Most metals' empty p shells aren't projected on, so their neighbours' counts and shares take in part of that weight."]}, "run_times": {"this_property": ["Our DFT code, r²SCAN single point with density of states (16 atoms, 150 k-points, 972-point k-mesh for the density of states): 36 s on 16 vCPUs (AMD EPYC)."]}}